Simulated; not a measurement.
{"formula": "C14H14N4O2", "space_group": "P-1", "property": "electric field gradients and quadrupole couplings", "method": {"name": "r²SCAN+rVV10", "program": "dft", "known_error": "In our tests on 74 crystals, 83 quadrupole couplings of various elements lay typically 10% from the measured ones, and within 25% four times in five, though small ones can be far off."}, "notes": ["The gradients are for atoms at rest. Vzz is the tensor's principal value of largest size. A coupling is the size of eQVzz/h, for the isotope's tabulated quadrupole moment Q (Stone, IAEA, INDC(NDS)-0833, 2021). A site's number counts its element's sites in the structure's order.", "Our tests had no ²H, and no ¹⁴N in a molecule. Where water or a CH₃, NH₃ or NH₄ group turns, a measured coupling is an average, and can be far smaller.", "The remaining notes are on the crystal's structure and ground state.", "In a crystal of molecules, the gap in r²SCAN+rVV10 was typically 35 to 45% narrower than by G₀W₀ in our tests."], "caution": "Some of these results are doubtful; see the notes after them.", "values": {"sites": {"C1": {"Vzz_1e21_V_per_m2": -1.88, "asymmetry": 0.96}, "C2": {"Vzz_1e21_V_per_m2": -2.08, "asymmetry": 0.38}, "C3": {"Vzz_1e21_V_per_m2": 4.01, "asymmetry": 0.05}, "C4": {"Vzz_1e21_V_per_m2": -0.36, "asymmetry": 0.36}, "C5": {"Vzz_1e21_V_per_m2": 3.7, "asymmetry": 0.41}, "C6": {"Vzz_1e21_V_per_m2": 4.11, "asymmetry": 0.12}, "C7": {"Vzz_1e21_V_per_m2": 2.98, "asymmetry": 0.96}, "C8": {"Vzz_1e21_V_per_m2": 2.13, "asymmetry": 0.9}, "C9": {"Vzz_1e21_V_per_m2": 2.86, "asymmetry": 0.12}, "C10": {"Vzz_1e21_V_per_m2": 2.61, "asymmetry": 0.53}, "C11": {"Vzz_1e21_V_per_m2": 3.03, "asymmetry": 0.12}, "C12": {"Vzz_1e21_V_per_m2": 2.6, "asymmetry": 0.25}, "C13": {"Vzz_1e21_V_per_m2": 2.99, "asymmetry": 0.15}, "C14": {"Vzz_1e21_V_per_m2": 2.91, "asymmetry": 0.11}, "H1": {"Vzz_1e21_V_per_m2": 2.79, "asymmetry": 0.07, "isotope": "2H", "quadrupole_coupling_size_MHz": 0.193, "highest_NQR_line_MHz": 0.148}, "H2": {"Vzz_1e21_V_per_m2": 2.68, "asymmetry": 0.06, "isotope": "2H", "quadrupole_coupling_size_MHz": 0.185, "highest_NQR_line_MHz": 0.142}, "H3": {"Vzz_1e21_V_per_m2": 2.74, "asymmetry": 0.08, "isotope": "2H", "quadrupole_coupling_size_MHz": 0.189, "highest_NQR_line_MHz": 0.146}, "H4": {"Vzz_1e21_V_per_m2": 2.81, "asymmetry": 0.07, "isotope": "2H", "quadrupole_coupling_size_MHz": 0.194, "highest_NQR_line_MHz": 0.149}, "H5": {"Vzz_1e21_V_per_m2": 2.77, "asymmetry": 0.06, "isotope": "2H", "quadrupole_coupling_size_MHz": 0.192, "highest_NQR_line_MHz": 0.147}, "H6": {"Vzz_1e21_V_per_m2": 2.74, "asymmetry": 0.07, "isotope": "2H", "quadrupole_coupling_size_MHz": 0.189, "highest_NQR_line_MHz": 0.145}, "H7": {"Vzz_1e21_V_per_m2": 2.7, "asymmetry": 0.06, "isotope": "2H", "quadrupole_coupling_size_MHz": 0.187, "highest_NQR_line_MHz": 0.143}, "H8": {"Vzz_1e21_V_per_m2": 2.77, "asymmetry": 0.06, "isotope": "2H", "quadrupole_coupling_size_MHz": 0.192, "highest_NQR_line_MHz": 0.147}, "H9": {"Vzz_1e21_V_per_m2": 2.65, "asymmetry": 0.07, "isotope": "2H", "quadrupole_coupling_size_MHz": 0.183, "highest_NQR_line_MHz": 0.14}, "H10": {"Vzz_1e21_V_per_m2": 2.8, "asymmetry": 0.07, "isotope": "2H", "quadrupole_coupling_size_MHz": 0.194, "highest_NQR_line_MHz": 0.149}, "H11": {"Vzz_1e21_V_per_m2": 2.94, "asymmetry": 0.07, "isotope": "2H", "quadrupole_coupling_size_MHz": 0.203, "highest_NQR_line_MHz": 0.156}, "H12": {"Vzz_1e21_V_per_m2": 2.93, "asymmetry": 0.06, "isotope": "2H", "quadrupole_coupling_size_MHz": 0.203, "highest_NQR_line_MHz": 0.155}, "H13": {"Vzz_1e21_V_per_m2": 2.87, "asymmetry": 0.05, "isotope": "2H", "quadrupole_coupling_size_MHz": 0.198, "highest_NQR_line_MHz": 0.151}, "H14": {"Vzz_1e21_V_per_m2": 2.89, "asymmetry": 0.08, "isotope": "2H", "quadrupole_coupling_size_MHz": 0.2, "highest_NQR_line_MHz": 0.154}, "O1": {"Vzz_1e21_V_per_m2": -13.9, "asymmetry": 0.41, "isotope": "17O", "quadrupole_coupling_size_MHz": 8.58, "highest_NQR_line_MHz": 2.49}, "O2": {"Vzz_1e21_V_per_m2": -14.7, "asymmetry": 0.27, "isotope": "17O", "quadrupole_coupling_size_MHz": 9.12, "highest_NQR_line_MHz": 2.7}, "N1": {"Vzz_1e21_V_per_m2": -7.95, "asymmetry": 0.4, "Vzz_axis": "at 88° to its shortest bond (to C)", "isotope": "14N", "quadrupole_coupling_size_MHz": 3.93, "highest_NQR_line_MHz": 3.34}, "N2": {"Vzz_1e21_V_per_m2": -8.95, "asymmetry": 0.11, "Vzz_axis": "at 87° to its shortest bond (to C)", "isotope": "14N", "quadrupole_coupling_size_MHz": 4.42, "highest_NQR_line_MHz": 3.44}, "N3": {"Vzz_1e21_V_per_m2": -7.53, "asymmetry": 0.17, "Vzz_axis": "at 89° to its shortest bond (to C)", "isotope": "14N", "quadrupole_coupling_size_MHz": 3.72, "highest_NQR_line_MHz": 2.95}, "N4": {"Vzz_1e21_V_per_m2": -9.03, "asymmetry": 0.91, "Vzz_axis": "at 33° to its shortest bond (to C)", "isotope": "14N", "quadrupole_coupling_size_MHz": 4.47, "highest_NQR_line_MHz": 4.37}}}, "structure": {"cell": {"a": 7.417, "b": 8.366, "c": 10.106, "alpha": 76.84, "beta": 89.38, "gamma": 81.74}, "sites": [["C", "2i", -0.0017, 0.172, 0.1326], ["C", "2i", 0.04, 0.3233, 0.9077], ["C", "2i", 0.1046, 0.6533, 0.3248], ["C", "2i", 0.1845, 0.391, 0.9493], ["C", "2i", 0.1896, 0.1944, 0.3184], ["C", "2i", 0.2221, 0.8352, 0.0435], ["C", "2i", 0.2392, 0.3568, 0.0891], ["C", "2i", 0.241, 0.4934, 0.8302], ["C", "2i", 0.2901, 0.9181, 0.4772], ["C", "2i", 0.3119, 0.0303, 0.3552], ["C", "2i", 0.4044, 0.7671, 0.5117], ["C", "2i", 0.4524, 0.991, 0.2701], ["C", "2i", 0.4336, 0.1597, 0.6956], ["C", "2i", 0.4584, 0.2732, 0.5751], ["H", "2i", 0.0834, 0.5732, 0.4229], ["H", "2i", 0.0712, 0.7824, 0.3313], ["H", "2i", 0.0646, 0.1916, 0.3758], ["H", "2i", 0.1848, 0.949, 0.5464], ["H", "2i", 0.2009, 0.8828, 0.1346], ["H", "2i", 0.2463, 0.6273, 0.2971], ["H", "2i", 0.2597, 0.2924, 0.3388], ["H", "2i", 0.2547, 0.9327, 0.9598], ["H", "2i", 0.3325, 0.7306, 0.0615], ["H", "2i", 0.3515, 0.5663, 0.8202], ["H", "2i", 0.3243, 0.1875, 0.7624], ["H", "2i", 0.3854, 0.6803, 0.6063], ["H", "2i", 0.3705, 0.3916, 0.5498], ["H", "2i", 0.4742, 0.0799, 0.177], ["O", "2i", 0.0768, 0.9276, 0.7859], ["O", "2i", 0.3583, 0.4165, 0.1366], ["N", "2i", 0.0164, 0.3841, 0.7726], ["N", "2i", 0.0547, 0.7822, 0.0043], ["N", "2i", 0.1405, 0.2433, 0.1732], ["N", "2i", 0.1408, 0.489, 0.7243]], "relaxed_in": "r²SCAN+rVV10", "starting_structure": "a measured one from the Crystallography Open Database"}, "ground_state": {"method": "r²SCAN+rVV10", "program": "dft", "energy_above_hull_meV_per_atom": 200, "magnetic_order": "none"}, "notes_on_the_results": {"notes": ["By Löwdin's projections, N1's p orbital along the axis of Vzz holds 1.51 electrons, and the two across it 1.13 each on average; N2's p orbital along the axis of Vzz holds 1.57 electrons, and the two across it 1.18 each on average; N4's p orbital along the axis of Vzz holds 1.53 electrons, and the two across it 1.12 each on average. These counts move charge from anions to cations, so they compare only between sites with like neighbours, and to about 0.03 electron. In our tests such counts followed large changes of a gradient, but not always those of about 10%.", "Where the asymmetry is near 1, Vzz's sign and axis say little.", "The remaining notes are on the crystal's structure and ground state.", "Its volume ends 7% smaller and its cell's b ends 6% shorter than in the measured structure from which it began. The calculation leaves out thermal and zero-point expansion."]}, "run_times": {"this_property": ["r²SCAN+rVV10 single point with electric field gradients (68 atoms, 72 k-points): 49 s on 16 vCPUs (Intel Xeon).", "r²SCAN+rVV10 single point (68 atoms, 72 k-points): 82 s on 16 vCPUs (Intel Xeon).", "Together these used 35 vCPU-minutes."]}}